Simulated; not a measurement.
{"formula": "C2H8Br3CdN", "space_group": "P2_1/c", "property": "band gap", "method": {"name": "HSE06, without phonons or spin–orbit coupling, but for the values that name the coupling", "program": "dft"}, "values": {"band_gap_eV": 4.67, "gap_type": "direct", "valence_top_at": "Γ", "conduction_bottom_at": "Γ", "least_direct_gap_eV": 4.67, "band_gap_with_spin_orbit_eV": 4.61}, "structure": {"cell": {"a": 8.781, "b": 13.456, "c": 6.969, "beta": 97.89}, "sites": [["N", "4e", 0.2169, 0.0587, 0.1856], ["H", "4e", 0.1164, 0.0752, 0.0975], ["H", "4e", 0.1714, 0.1547, 0.4078], ["H", "4e", 0.1049, 0.0304, 0.4272], ["H", "4e", 0.2382, 0.5156, 0.6679], ["H", "4e", 0.3054, 0.057, 0.4806], ["H", "4e", 0.3198, 0.1962, 0.1414], ["H", "4e", 0.3517, 0.1016, 0.9713], ["H", "4e", 0.4506, 0.0974, 0.2131], ["Cd", "4e", 0.2127, 0.7442, 0.0268], ["C", "4e", 0.1983, 0.0766, 0.3912], ["C", "4e", 0.3442, 0.1178, 0.1226], ["Br", "4e", 0.0092, 0.1679, 0.7749], ["Br", "4e", 0.2104, 0.5919, 0.288], ["Br", "4e", 0.4192, 0.657, 0.8137]], "relaxed_in": "r²SCAN+rVV10", "starting_structure": "a calculated one from the Materials Project"}, "ground_state": {"method": "r²SCAN+rVV10", "program": "dft", "energy_above_hull_meV_per_atom": 58, "band_gap_eV": 4.01, "magnetic_order": "none"}, "notes_on_the_results": {"notes": ["The gap with spin–orbit coupling is HSE06's, less the 0.06 eV that the coupling takes from the gap in r²SCAN on this structure."], "on_the_method": {"known_error": "In our tests on ten ionic halides to which it gave 4 to 6 eV, HSE06 was 1.1 to 2.6 eV narrower than the measured band gap."}}, "run_times": {"this_property": ["HSE06 single point with band energies (60 atoms, 8 k-points, bands at 4 k-points): 37 s on 32 vCPUs (AMD EPYC).", "r²SCAN single point, 2 runs (60 atoms): 9 s (12 k-points) and 24 s (60 k-points) on 16 vCPUs (AMD EPYC).", "r²SCAN single point with band energies, 2 runs (60 atoms, 12 k-points): 10 s (bands at 7 k-points) and 36 s (bands at 72 k-points) on 16 vCPUs (AMD EPYC).", "r²SCAN+SOC single point with band energies (60 atoms, 12 k-points, with a search for the band edges over many further k-points): 32 s on 16 vCPUs (AMD EPYC).", "Together these used 49 vCPU-minutes.", "Of these, the runs added for a study of the band edges with spin–orbit coupling (methods run: r²SCAN, r²SCAN+SOC) used 30 vCPU-minutes.", "A calculation may also rest on runs that weren't added for it."]}}